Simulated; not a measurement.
{"material": "Cu(111) on Mo-ended MoC(0001) (tungsten carbide structure)", "family": "metal films on conducting carbides and nitrides", "design": {"metal": "Cu(111)", "substrate": "MoC(0001):Mo"}, "interface": "Cu(111) on Mo-ended MoC(0001) (tungsten carbide structure)", "metal_structure": "fcc", "model": "A clean film on a clean face, at 0 K. It is strained to a common cell with at least six of its atoms to a layer, and never to a smaller one or a multiple of that, even where the two lattices match, so it usually meets the face at many different sites. The work of adhesion is the work to part them, or twice the metal's surface energy if that is less. The contact angle follows from it by the Young–Dupré equation.", "method": "r²SCAN+rVV10 with PAW at 450 eV, in the DFT code. The learned potential PET-MAD searched for the face's reconstruction and the film's placing, and DFT relaxed the lowest that it found, with the ceramic's lower half held and the film's outer layers rigid. There is no dipole correction. Each material's crystal and surface energy, and an insulator's band edges, were calculated once beforehand, and aren't among this design's timed runs.", "check_against_measurements": {"summary": "The work of adhesion was compared with published wetting, mostly read at second hand (Samsonov 1980, Xiao 1996, Nicholas 1998, Frage 2002, and others). Nearly all is of liquid drops, whose works were divided by 0.78, the median ratio of the liquids' measured tensions to the calculated surface energies. Only six pairs on these crystals were scored, too few for a verdict. Changes between Ag, Cu, Co and Ni on TiN were 0.89 J/m² off, against 1.68 for predicting none. The one change of substrate was 2.7 J/m² off, against a single doubtful angle for Co on ZrN, so the least change is supported only for a change of metal. On TiN and TiC, Ag, Cu, Co and Sn came out 0.5 to 1.2 J/m² too high. Pairs that reacted in the laboratory or were disputed were left out, though some are allowed here, such as Co on TiC. The angle was not scored, and the height is unchecked. Those six are all on the rock salt structure. Two that were found later, Cu on Mo₂C and Ag on Ti₂SnC, were missed by 0.1 and 0.2 J/m². The second was calculated to wet fully, so its value is just twice silver's surface energy. The other structures are unchecked, as are films of Sb, Bi and compounds.", "properties": {"work of adhesion": {"bar": "missed, with an error in a change of 1.30 J/m² where at most 0.45 was allowed, on 4 independent changes where 8 were needed", "least_change_taken_as_resolved": "1.5 J/m²"}}}, "warnings": ["This face's ending names its highest atoms, or an ionic crystal's highest cation, which needn't make up its whole outer plane."], "work_of_adhesion_J_per_m2": 3.71, "work_to_part_J_per_m2": 3.91, "work_to_part_before_sides_relax_J_per_m2": 4.19, "work_to_part_by_PET_MAD_J_per_m2": 3.55, "given_back_as_sides_relax_J_per_m2": {"film": 0.22, "ceramic": 0.06}, "contact_angle_degrees": 0, "metal_surface_energy_J_per_m2": 1.85, "ceramic_surface_energy_mean_of_both_faces_J_per_m2": 5.04, "first_layer_above_highest_ceramic_atom_angstrom": 2.24, "first_layer_to_nearest_ceramic_atom": {"Cu–Mo": {"least_angstrom": 2.49, "mean_angstrom": 2.58, "film_atoms": 9, "film_atoms_near_the_least": 9, "near_means_within_angstrom": 0.35}, "Cu–C": {"least_angstrom": 3.58, "mean_angstrom": 3.72, "film_atoms": 9, "film_atoms_near_the_least": 9, "near_means_within_angstrom": 0.35}}, "in_the_top_angstrom_of_a_cell_of_the_bare_face": "1 Mo", "area_angstrom2": 51.2, "film_principal_strains": [0.0178, 0.0178], "angle_as_laid_between_film_shortest_in_plane_bond_and_face_shortest_repeat_degrees": 19.1, "k_mesh": [4, 4, 1], "crystals": ["MoC is indexed in P-6m2, with a = 2.906 Å, c = 2.815 Å, as DFT relaxed it. It started from the Materials Project's entry mp-2305, which PET-MAD relaxed first."], "structure_relaxed_by_PET_MAD": {"cell_angstrom": [[-7.265, 2.517, 0.0], [-5.812, -5.033, 0.0], [0.0, 0.0, 26.154]], "elements": ["Mo", "Mo", "Mo", "Mo", "Mo", "Mo", "Mo", "C", "C", "C", "C", "C", "C", "C", "Mo", "Mo", "Mo", "Mo", "Mo", "Mo", "Mo", "C", "C", "C", "C", "C", "C", "C", "Mo", "Mo", "Mo", "Mo", "Mo", "Mo", "Mo", "C", "C", "C", "C", "C", "C", "C", "Cu", "Cu", "Cu", "Cu", "Cu", "Cu", "Cu", "Cu", "Cu", "Cu", "Cu", "Cu", "Cu", "Cu", "Cu", "Cu", "Cu", "Cu", "Cu", "Cu", "Cu", "Cu", "Cu", "Cu", "Cu", "Cu", "Cu", "Cu", "Cu", "Cu", "Cu", "Cu", "Cu", "Cu", "Cu", "Cu"], "positions_angstrom": [[-10.103, -2.55, 12.218], [-8.721, 0.075, 12.22], [-7.257, -2.506, 12.217], [-5.809, 0.001, 12.194], [-4.416, -2.56, 12.22], [-2.918, -0.001, 12.218], [-7.255, 2.512, 12.216], [-4.357, 0.834, 10.839], [-8.715, -1.656, 10.861], [-7.265, -4.194, 10.861], [-5.815, -1.676, 10.84], [-11.604, -1.691, 10.858], [-2.925, -1.686, 10.86], [-7.261, 0.843, 10.841], [-10.168, -2.514, 9.421], [-8.721, 0.002, 9.422], [-7.266, -2.515, 9.42], [-5.812, 0.001, 9.409], [-4.358, -2.519, 9.421], [-2.906, -0.0, 9.42], [0.001, 0.002, 9.42], [-4.359, 0.839, 8.069], [-8.718, -1.678, 8.069], [-7.265, -4.194, 8.069], [-5.812, -1.678, 8.069], [-11.624, -1.678, 8.069], [-2.906, -1.678, 8.069], [-7.265, 0.839, 8.069], [-10.171, -2.516, 6.581], [-8.718, 0.001, 6.581], [-7.265, -2.516, 6.581], [-5.812, 0.001, 6.581], [-4.359, -2.516, 6.581], [-2.906, 0.001, 6.581], [-5.812, -5.032, 6.581], [-4.358, 0.84, 5.5], [-8.717, -1.677, 5.5], [-7.264, -4.193, 5.5], [-5.811, -1.677, 5.5], [-11.623, -1.677, 5.5], [-2.905, -1.677, 5.5], [-7.264, 0.84, 5.5], [-13.139, -1.223, 14.485], [-10.915, 0.484, 14.546], [-14.843, -3.046, 14.491], [-10.879, -2.049, 14.549], [-8.701, -0.773, 14.575], [-12.6, -3.932, 14.446], [-15.592, -0.64, 14.496], [-13.509, 1.159, 14.448], [-17.471, -2.143, 14.444], [-14.524, -1.631, 16.557], [-12.538, 0.059, 16.54], [-16.442, -3.239, 16.572], [-12.169, -2.49, 16.567], [-10.17, -0.787, 16.59], [-14.049, -4.196, 16.547], [-16.989, -0.756, 16.544], [-14.958, 0.833, 16.58], [-18.882, -2.475, 16.535], [-15.98, -1.91, 18.598], [-14.042, -0.232, 18.598], [-12.105, 1.446, 18.598], [-13.558, -2.749, 18.598], [-11.621, -1.071, 18.598], [-9.684, 0.607, 18.598], [-11.136, -3.587, 18.598], [-9.199, -1.91, 18.598], [-7.262, -0.232, 18.598], [-13.074, -1.35, 20.654], [-11.136, 0.327, 20.654], [-15.011, -3.028, 20.654], [-10.652, -2.189, 20.654], [-8.715, -0.511, 20.654], [-12.59, -3.867, 20.654], [-15.495, -0.511, 20.654], [-13.558, 1.166, 20.654], [-17.433, -2.189, 20.654]]}, "structure_relaxed_by_DFT": {"cell_angstrom": [[-7.265, 2.517, 0.0], [-5.812, -5.033, 0.0], [0.0, 0.0, 26.154]], "elements": ["Mo", "Mo", "Mo", "Mo", "Mo", "Mo", "Mo", "C", "C", "C", "C", "C", "C", "C", "Mo", "Mo", "Mo", "Mo", "Mo", "Mo", "Mo", "C", "C", "C", "C", "C", "C", "C", "Mo", "Mo", "Mo", "Mo", "Mo", "Mo", "Mo", "C", "C", "C", "C", "C", "C", "C", "Cu", "Cu", "Cu", "Cu", "Cu", "Cu", "Cu", "Cu", "Cu", "Cu", "Cu", "Cu", "Cu", "Cu", "Cu", "Cu", "Cu", "Cu", "Cu", "Cu", "Cu", "Cu", "Cu", "Cu", "Cu", "Cu", "Cu", "Cu", "Cu", "Cu", "Cu", "Cu", "Cu", "Cu", "Cu", "Cu"], "positions_angstrom": [[-10.086, -2.565, 12.235], [-8.718, 0.102, 12.236], [-7.258, -2.498, 12.233], [-5.814, 0.002, 12.192], [-4.444, -2.566, 12.235], [-2.924, 0.001, 12.234], [-7.255, 2.51, 12.234], [-4.363, 0.835, 10.869], [-8.712, -1.643, 10.9], [-7.265, -4.192, 10.896], [-5.814, -1.67, 10.869], [-11.598, -1.699, 10.898], [-2.939, -1.686, 10.9], [-7.259, 0.842, 10.87], [-10.167, -2.513, 9.433], [-8.723, 0.002, 9.433], [-7.267, -2.515, 9.432], [-5.812, -0.0, 9.42], [-4.358, -2.522, 9.433], [-2.907, -0.002, 9.432], [0.002, 0.001, 9.431], [-4.359, 0.839, 8.069], [-8.718, -1.678, 8.069], [-7.265, -4.194, 8.069], [-5.812, -1.678, 8.069], [-11.624, -1.678, 8.069], [-2.906, -1.678, 8.069], [-7.265, 0.839, 8.069], [-10.171, -2.516, 6.581], [-8.718, 0.001, 6.581], [-7.265, -2.516, 6.581], [-5.812, 0.001, 6.581], [-4.359, -2.516, 6.581], [-2.906, 0.001, 6.581], [-5.812, -5.032, 6.581], [-4.358, 0.84, 5.5], [-8.717, -1.677, 5.5], [-7.264, -4.193, 5.5], [-5.811, -1.677, 5.5], [-11.623, -1.677, 5.5], [-2.905, -1.677, 5.5], [-7.264, 0.84, 5.5], [-13.173, -1.22, 14.486], [-10.871, 0.497, 14.516], [-14.832, -3.049, 14.489], [-10.945, -2.034, 14.514], [-8.712, -0.856, 14.531], [-12.644, -3.986, 14.421], [-15.592, -0.687, 14.489], [-13.458, 1.143, 14.422], [-17.499, -2.105, 14.419], [-14.529, -1.642, 16.541], [-12.531, 0.048, 16.502], [-16.454, -3.234, 16.527], [-12.183, -2.513, 16.526], [-10.173, -0.796, 16.55], [-14.06, -4.22, 16.506], [-16.998, -0.752, 16.502], [-14.95, 0.821, 16.533], [-18.889, -2.486, 16.502], [-15.975, -1.92, 18.547], [-14.038, -0.242, 18.547], [-12.1, 1.436, 18.547], [-13.554, -2.759, 18.547], [-11.616, -1.081, 18.547], [-9.679, 0.597, 18.547], [-11.132, -3.598, 18.547], [-9.195, -1.92, 18.547], [-7.257, -0.242, 18.547], [-13.069, -1.361, 20.603], [-11.132, 0.317, 20.603], [-15.006, -3.038, 20.603], [-10.648, -2.2, 20.603], [-8.71, -0.522, 20.603], [-12.585, -3.877, 20.603], [-15.491, -0.522, 20.603], [-13.554, 1.156, 20.603], [-17.428, -2.2, 20.603]]}, "work_of_adhesion_is_capped": "The calculated work to part is larger than the metal's own work of cohesion, so the work of adhesion is the latter. The work to part is the interface's, and a margin of under about 0.1 J/m² doesn't settle which would break first.", "run_times": ["search of a film's placings with PET-MAD (78 atoms): 35 s on 16 vCPUs (Intel Xeon).", "r²SCAN+rVV10 relaxation of a slab, 5 runs (36 to 78 atoms): 35 to 233 s each on 16 vCPUs (AMD EPYC, Intel Xeon)."]}